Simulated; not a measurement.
{"formula": "KLa2GaO5", "space_group": "I4/mcm", "property": "refractive index and optical absorption", "method": {"name": "r²SCAN by independent particles, moved to HSE06's gap, without excitons, local fields, phonons or spin–orbit coupling", "program": "dft", "known_error": "In our tests on 54 crystals with direct gaps over 1.2 eV, it missed the refractive index measured below the gap by 3% on average, while Abbe numbers were about a quarter too high, and absorption near the edge was often only half the measured."}, "notes": ["r²SCAN misplaces the f levels of La, so the transitions from or to them are unreliable.", "Coordinates of k are in the reciprocal axes of the conventional cell.", "The remaining notes are on the crystal's structure and ground state.", "The gap in r²SCAN is typically 20 to 30% too narrow, by our tests."], "structure": {"cell": {"a": 6.954, "c": 11.285}, "sites": [["K", "4a", 0, 0, 0.25], ["La", "8h", 0.1828, 0.6828, 0], ["Ga", "4b", 0, 0.5, 0.25], ["O", "4c", 0, 0, 0], ["O", "16l", 0.1357, 0.6357, 0.3635]], "relaxed_in": "r²SCAN", "starting_structure": "a calculated one from the Alexandria database"}, "values": {"refractive_index_at_long_wavelengths": 1.92, "electronic_permittivity": 3.7, "refractive_index_at_589_nm": 1.96, "refractive_index_at_589_nm_by_polarisation": {"across c": 1.97, "along c": 1.92}, "birefringence_at_long_wavelengths": 0.044, "birefringence_at_589_nm": 0.049, "abbe_number": 41, "onset_of_direct_absorption_at_1_per_μm_eV": 5.72, "onset_above_band_gap_eV": 0.53, "onset_of_direct_absorption_at_10_per_μm_eV": 6.04, "direct_absorption_at_589_nm_per_μm": 0, "efficiency_of_an_ideal_solar_cell_0.5_μm_thick_by_direct_absorption_percent": 0.0}, "ground_state": {"method": "r²SCAN", "program": "dft", "energy_above_hull_meV_per_atom": 37, "magnetic_order": "none"}, "notes_on_the_results": {"notes": ["Every transition is moved up by 1.12 eV, which makes the least direct gap 5.19 eV, as in HSE06. That is also its band gap.", "The transition across r²SCAN's least direct gap, at the zone-boundary point k = (0, 0, 1), is forbidden or nearly so: its Kane energy 2|p|²/m is under 0.01 eV. The first transition at that point whose mean Kane energy is 1 eV or more lies 1.09 eV higher.", "Direct absorption that is under 1 per μm, but can still matter in a thick piece, begins at the least direct gap of 5.19 eV.", "Some polarisation reaches 1 per μm at 5.69 eV, and at 5.82 eV all of them do, a spread of 0.13 eV. By axis, it is first reached at 5.69 eV across c and 5.82 eV along c.", "Up to 12 eV, the mean ε₂, smoothed by 0.1 eV, has peaks of 5.5 at 7.5 eV, 5.5 at 8.6 eV and 5.4 at 9.4 eV.", "The onsets share the error of HSE06's gap. In our tests on crystals other than halides to which it gave 4 to 6 eV, HSE06 missed 14 measured band gaps by 0.4 eV on average, nearly always too narrow, and 28 edges of absorption by as much, either way."]}, "run_times": {"this_property": ["HSE06 single point with band energies (18 atoms, 3×3×3 k-mesh, bands at 5 k-points): 26 s on 16 vCPUs (Intel Xeon).", "r²SCAN single point with independent-particle optics (18 atoms, 75 k-points, 180 bands, k·p interpolation between the k-points): 1.8 min on 4 vCPUs (Intel Xeon).", "r²SCAN single point with independent-particle optics (18 atoms, 75 k-points, 1 k-point for the optics, 81 empty bands): 31 s on 4 vCPUs (Intel Xeon).", "Together these used 16 vCPU-minutes."]}}